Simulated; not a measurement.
{"formula": "Cu(NH3)2Br", "space_group": "C2/c", "property": "Seebeck coefficient against doping and temperature", "of": {"carriers": "electrons"}, "method": {"name": "Boltzmann equation at a constant relaxation time, on HSE06's bands with spin–orbit coupling, as our own script fitted them to its levels and r²SCAN's", "program": "The DFT code and BoltzTraP2 26.3.1", "known_error": "In our only tests with gaps over 1 eV in r²SCAN, on three oxides and TiCoSb, whose gaps reach 2.2 eV, it fell short of all 14 measured coefficients, typically by a third."}, "notes": ["BoltzTraP2 interpolated the bands from 392 k-points that symmetry leaves distinct, and misses further points near the edges by about 1 meV.", "Each mass is that of one parabolic band with as many electrons and the same conductivity or Seebeck coefficient.", "The values without an axis are for grains of all orientations side by side. In so low a symmetry the axes are the conductivity's principal ones, which are found anew at each doping and temperature.", "While one sign of carrier conducts, the coefficient depends on how the relaxation time changes with energy, and not on its length. The second set of values has scattering in proportion to the density of states, which in doped crystals missed measurements by more, nearly always falling short, and sometimes had the wrong sign.", "The highest power factor is sought among the dopings of 10¹⁷ to 10²¹ per cm³ that give the coefficient the carriers' own sign, and leave the Fermi level within 0.5 eV of the gap.", "Doping only moves the Fermi level in the static crystal's bands, which is crude at 10²¹ per cm³. Phonon drag and polarons are left out, and whether the crystal can be so doped or so heated isn't calculated.", "The remaining notes are on the crystal's structure and ground state.", "r²SCAN+rVV10 puts Cu's and Ag's filled d levels too high, so such a compound's gap is typically 0.6 to 1.1 eV too narrow, and can close."], "caution": "Some of these results are doubtful; see the notes after them.", "structure": {"cell": {"a": 6.652, "b": 12.671, "c": 5.655, "beta": 114.31}, "sites": [["Cu", "4a", 0, 0, 0], ["N", "8f", 0.1731, 0.1236, 0.0924], ["H", "8f", 0.0856, 0.1915, 0.0773], ["H", "8f", 0.216, 0.3806, 0.7172], ["H", "8f", 0.2383, 0.3689, 1.0181], ["Br", "4e", 0, 0.3701, 0.25]], "relaxed_in": "r²SCAN+rVV10", "starting_structure": "a measured one from the Crystallography Open Database"}, "values": {"net_doping_per_cm3": [1e+18, 1e+19, 1e+20, 1e+21], "seebeck_coefficient_microvolt_per_K": {"300 K": [-404, -214, -68, null], "600 K": [-494, -299, -124, null], "900 K": [-547, -350, -166, null]}, "seebeck_coefficient_with_scattering_by_density_of_states_microvolt_per_K": {"300 K": [-355, -171, -45, null], "600 K": [-446, -252, -88, null], "900 K": [-498, -302, -123, null]}, "seebeck_coefficient_by_axis_microvolt_per_K": {"best conducting": {"300 K": [-404, -213, -68, null], "600 K": [-493, -298, -123, null], "900 K": [-546, -349, -165, null]}, "second": {"300 K": [-404, -213, -68, null], "600 K": [-494, -298, -123, null], "900 K": [-546, -349, -164, null]}, "third": {"300 K": [-406, -215, -70, null], "600 K": [-496, -301, -127, null], "900 K": [-551, -354, -170, null]}}, "conductivity_over_relaxation_time_1e18_per_ohm_m_s": {"300 K": [0.056, 0.56, 5.4, null], "600 K": [0.055, 0.54, 5.3, null], "900 K": [0.053, 0.53, 5.2, null]}, "conductivity_over_relaxation_time_by_axis_1e18_per_ohm_m_s": {"best conducting": {"300 K": [0.061, 0.6, 5.8, null], "600 K": [0.059, 0.59, 5.7, null], "900 K": [0.057, 0.57, 5.5, null]}, "second": {"300 K": [0.059, 0.58, 5.6, null], "600 K": [0.057, 0.57, 5.5, null], "900 K": [0.055, 0.55, 5.4, null]}, "third": {"300 K": [0.048, 0.48, 4.7, null], "600 K": [0.048, 0.48, 4.7, null], "900 K": [0.047, 0.47, 4.7, null]}}, "fermi_level_above_the_conduction_band_bottom_eV": {"300 K": [-0.06, 0.01, 0.15, null], "600 K": [-0.17, -0.04, 0.14, null], "900 K": [-0.3, -0.12, 0.11, null]}, "conductivity_mass_in_electron_masses": {"300 K": [0.51, 0.51, 0.52, null], "600 K": [0.52, 0.52, 0.53, null], "900 K": [0.53, 0.53, 0.54, null]}, "seebeck_mass_in_electron_masses": {"300 K": [0.5, 0.5, 0.5, null], "600 K": [0.5, 0.5, 0.51, null], "900 K": [0.51, 0.51, 0.51, null]}, "highest_power_factor_over_relaxation_time_1e10_W_per_m_K2_s": {"300 K": 3.0, "600 K": 8.2, "900 K": 15}, "doping_at_that_power_factor_per_cm3": {"300 K": 3e+19, "600 K": 8e+19, "900 K": 2e+20}, "seebeck_coefficient_at_that_power_factor_microvolt_per_K": {"300 K": -130, "600 K": -136, "900 K": -137}, "gap_of_these_bands_eV": 3.49}, "ground_state": {"method": "r²SCAN+rVV10", "program": "dft", "energy_above_hull_meV_per_atom": 21, "magnetic_order": "none"}, "notes_on_the_results": {"notes": ["The bands are r²SCAN's, corrected by a fit to HSE06's own levels at 52 k-points. Near the edges the fit misses a point that is left out of it by about 1 meV, on average.", "The bands have a gap of 3.49 eV, against a gap of 2.39 eV in r²SCAN with spin–orbit coupling.", "Within 0.3 eV of their bottom, the conduction bands have minima at Γ (one valley).", "A null Seebeck coefficient at one doping is where the Fermi level would lie over 0.5 eV beyond the gap, which wasn't calculated."]}, "run_times": {"this_property": ["r²SCAN single point (20 atoms, 48 k-points): 5 s on 4 vCPUs (AMD EPYC).", "r²SCAN single point (20 atoms, 192 k-points): 10 s on 16 vCPUs (AMD EPYC).", "r²SCAN single point with band energies (20 atoms, 48 k-points, bands at 94 k-points): 8 s on 16 vCPUs (AMD EPYC).", "r²SCAN single point with band energies (20 atoms, 48 k-points, bands at 19 k-points): 11 s on 4 vCPUs (AMD EPYC).", "r²SCAN+SOC single point with band energies, 6 runs (20 atoms, 48 k-points): from 7 s (bands at 9 k-points) to 29 s (bands at 131 k-points) on 16 vCPUs, summing to 1.9 min.", "Gaussian-process model of a hybrid's correction to the bands, 3 runs: 1 to 2 s each on 4 vCPUs (AMD EPYC), summing to 4 s.", "HSE06+SOC single point with band energies, 2 runs (20 atoms, 20 k-points, light settings): 78 s (bands at 19 k-points) and 96 s (bands at 24 k-points) on 16 vCPUs (AMD EPYC).", "BoltzTraP2, band interpolation and Boltzmann transport (20 atoms, 4 bands, 392 irreducible k-points): 4 s on 4 vCPUs (AMD EPYC).", "BoltzTraP2, band interpolation and search for valleys (20 atoms, 4 bands, 392 irreducible k-points): 3 s on 4 vCPUs (AMD EPYC).", "Together these used 84 vCPU-minutes."]}}